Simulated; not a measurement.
{"formula": "UIn3", "space_group": "Pm-3m", "property": "surface energy and work function", "of": {"face": "(1 1 1)", "termination": "UIn3, with UIn3 at 2.67 Å beneath it as cut"}, "method": {"name": "r²SCAN on a slab", "program": "dft", "known_error": "In our r²SCAN tests on four faces of Fe and Ni, work functions were 0.25 to 1.0 eV too low, and Fe's mean surface energy matched measurement; other magnets' are untested."}, "notes": ["The slab was started in the crystal's magnetic order, and no other was tried at the face.", "Its f electrons can settle in other orbitals than the crystal's, which isn't checked directly. In our tests that moved a metal's surface energy by about 0.1 J/m², and made an oxide's far too high.", "The surface stress is rough: in our test on one face of a metal, it went from 0.8 to 1.9 N/m with the mesh and the thickness.", "The moments are sizes, for each element's outermost atoms, however deep those lie. Each is within a sphere whose radius is about 0.4 of its atom's shortest bond, so a change in that bond at the face changes the value by that alone.", "The cut breaks 16.2 In–In (3.27 Å) and 16.2 U–In (3.27 Å) bonds per nm², for the two new faces together.", "The slab is bare and stoichiometric. A learned potential (PET-OMat) chose its cut and starting positions, from which r²SCAN relaxed it. A reconstruction may have been missed, and no other thickness was tried.", "The values leave out spin–orbit coupling.", "The remaining notes are on the crystal's structure and ground state.", "A partly filled 5f shell has several states in r²SCAN, and a calculation can end in one that is up to 0.1 eV per atom above the lowest, with another gap and another ranking of the magnetic orders. In our tests, r²SCAN's volumes for metals with moments on uranium ran from 4% too small to 7% too large.", "DFT can miss strong correlation in the 5f bands of uranium, so the real states at the Fermi level may be quite different.", "r²SCAN can give a metal moments that are too large, or that the real one lacks, and can choose the wrong order."], "caution": "Some of these results are doubtful; see the notes after them.", "structure": {"cell": {"a": 4.63}, "sites": [["U", "1a", 0, 0, 0], ["In", "3c", 0, 0.5, 0.5]], "relaxed_in": "r²SCAN", "starting_structure": "a measured one from the Crystallography Open Database", "slab": {"atoms": 16, "thickness_A": 10.7, "surface_cell": {"a": 6.55, "b": 6.55, "gamma": 120.0}}}, "values": {"surface_energy_J_per_m2": 0.99, "work_function_eV": 3.99, "tensile_surface_stress_averaged_over_directions_N_per_m": 0.8, "outer_atoms_move_out_from_slab_middle_A": {"U": -0.03, "In": 0.16}, "moment_within_spheres_of_topmost_atoms_μB": {"U": 2.71}, "their_moment_within_spheres_in_the_crystal_μB": {"U": 2.56}}, "ground_state": {"method": "r²SCAN", "program": "dft", "energy_above_hull_meV_per_atom": 0, "magnetic_order": "antiferromagnetic"}, "notes_on_the_results": {"notes": ["Those differ slightly, which adds to the error of any difference between the runs, and can by itself fail a check.", "The remaining notes are on the crystal's structure and ground state.", "The ground state's moments on uranium are the spins alone, without the orbital moments that spin–orbit coupling brings. The real moments on uranium, and their order, may be quite different, and in many such metals they vanish."]}, "run_times": {"this_property": ["The learned potential PET-OMat, first guess at the structure, which DFT may not use (8 atoms): 12 s on 4 vCPUs (Intel Xeon).", "The learned potential PET-OMat, screening and relaxations of candidate slabs, 3 runs (at most 96 atoms): from 18 s (1 face) to 66 s (9 faces) on 16 vCPUs (AMD EPYC), summing to 1.8 min.", "r²SCAN relaxation in a fixed cell, 3 runs (spin-polarised, cell with vacuum): from 3.3 min (16 atoms, 36 k-points, 5 steps) to 20 min (32 atoms, 24 k-points, 5 steps) on 16 vCPUs (Intel Xeon), summing to 32 min.", "r²SCAN single point, 3 runs (spin-polarised, cell with vacuum): from 2.9 min (16 atoms, 81 k-points) to 16 min (32 atoms, 54 k-points) on 16 vCPUs (Intel Xeon), summing to 24 min.", "r²SCAN single point, 2 runs (8 atoms, spin-polarised): 1.8 min (1,053 k-points) and 2.9 min (1,080 k-points) on 4 vCPUs (Intel Xeon).", "r²SCAN single point, 2 runs (spin-polarised): 32 s (8 atoms, 1,134 k-points) and 3.0 min (32 atoms, 54 k-points, cell with vacuum) on 16 vCPUs (Intel Xeon).", "r²SCAN relaxation in a fixed cell (32 atoms, 24 k-points, spin-polarised, cell with vacuum, 7 steps): 3.2 min on 16 vCPUs (Intel Xeon).", "Together these used 18 vCPU-hours.", "These runs were for 4 cuts of its faces together."]}}